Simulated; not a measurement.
{"material": "BeO with Mg on 8.33% of the cation sites, stress-free", "series": ["Wurtzites with 4 Mg on cation sites, in a cell of 48 formula units, stress-free: the host changes", "BeO with n Mg on cation sites, in a cell of 48 formula units, stress-free: the number n changes"], "method": "Plane-wave PAW DFT in our DFT code, with static nuclei, in a neutral periodic cell of 48 formula units, Be44Mg4O48. Structures were searched with the learned potential PET-MAD, which also proposed the steps, and relaxed on r²SCAN+rVV10's forces at the k-point (¼, ¼, ¼). Values in r²SCAN, PBEsol and LDA are each relaxed again in that functional, on its own lattice, and HSE06's are single points on the r²SCAN+rVV10 structures. Energies, gaps and charges are taken on four k-points that include Γ, after a search for lower electronic states, which also tries spin in the main method, and in the others if the gap is narrow. A gap is between the last filled and the first empty level there, a defect's included. The smooth cutoff is centred at 570 eV, or 510 eV in HSE06. The cell's size and c/a are free, and it keeps its hexagonal shape. The cations are in one fixed quasi-random arrangement. Coordinations are Hoppe's effective ones, with their weighted bond lengths. The dopants' and vacancies' sites aren't searched again in the reversed state, so it can differ in energy. Uniform reversal is a climbing elastic band on which the columns of atoms along c are held in step. The atoms are otherwise free. A barrier is its top over the starting state. That top wasn't tested for a second unstable direction, so a lower way may lie beside it. The polarisation is half the charge that a reversal moves along c, by Berry phases. Those phases, and the images' and the reversed state's energies, are at (¼, ¼, ¼). The steepest slope is the field along c at which the band's own path would run downhill throughout. Nothing is relaxed in a field, so it only estimates the intrinsic coercive field. Real films switch by nuclei and moving walls, at lower fields. The free path holds no atoms, and its barrier depends on the cell's size. It was searched with PET-MAD, on which its way between the saddles rests. The other methods have only the saddle that is highest in the main one.", "known_errors": ["The checks against measurements give mean differences, for r²SCAN+rVV10 unless another method is named. Our marks were set beforehand. A value's is in brackets, and changes between compositions or stresses have to be within 50% of their size, with 80% going the right way.", "The polarisation, against the remanent one of AlScN, AlBN, AlYN, AlGdN, GaScN and ZnMgO films: 7% off on 15 values (mark 10%); the changes are 37% off; 6 of 6 go the right way. This met our marks.", "The steepest slope of a uniform reversal's energy against its polarisation, in stress-free cells, against alloy films' coercive fields: 4.0 times as large on 9 values (mark 50%). This missed our marks. In clamped AlScN it's 6 times. Films switch by nuclei and moving walls.", "That slope's relative changes, against those of coercive fields: the changes are 39% off; 12 of 14 go the right way. This met our marks.", "Barriers have no measured values. Other dopants weren't checked, nor the effects of vacancies.", "VASP's r²SCAN+rVV10 differs by 1% on 6 barriers (of 228 meV per formula unit on average).", "In undoped crystals, on 24 barriers (of 409 meV per formula unit on average), the differences from the RPA are 3% for r²SCAN+rVV10, 4% for r²SCAN, 8% for PBEsol, 4% for LDA and 2% for HSE06.", "The free path is searched twice, the second time harder, and the lower sound one is kept. ", "Our DFT code warns that the Berry phases' mesh is coarse, but 2×2×4 k-points changed 7 polarisations by 0.2% at most.", "Another quasi-random arrangement of the dopants changed 12 uniform barriers by 4% on average, and 19 meV per formula unit at most."], "starting_state": {"r²SCAN+rVV10": {"a_A": 2.741, "c_A": 4.413, "c_over_a": 1.61, "mean_u": 0.3799, "least_and_most_buckling_of_a_column_A": [0.39, 0.59], "volume_per_cation_site_A3": 14.35, "by_element": {"Be": {"coordination": 4.0, "bond_A": 1.652, "bader_charge_e": 1.76}, "Mg": {"coordination": 4.0, "bond_A": 1.881, "bader_charge_e": 1.73}, "O": {"coordination": 3.8, "bond_A": 1.659, "bader_charge_e": -1.75}}}, "gap_eV": {"r²SCAN+rVV10": 7.74, "HSE06": 8.81}}, "uniform_reversal": {"by the layered hexagonal structure": {"motion": "Each buckled layer flattens, and buckles the other way.", "barrier_meV_per_formula_unit": {"r²SCAN+rVV10": 270.2, "r²SCAN": 252.4, "PBEsol": 270.5, "LDA": 299.0, "HSE06": 249.2}, "polarisation_uC_per_cm2": {"r²SCAN+rVV10": 117.6, "r²SCAN": 117.2, "PBEsol": 117.0, "LDA": 119.5}, "steepest_slope_as_a_field_there_and_back_MV_per_cm": {"r²SCAN+rVV10": [46.0, 45.7], "r²SCAN": [48.1, 47.7], "PBEsol": [43.3, 43.4], "LDA": [46.3, 46.0]}, "reversed_state's_energy_meV_per_formula_unit": {"r²SCAN+rVV10": 0.3, "r²SCAN": 0.3, "PBEsol": 0.3, "LDA": 0.3}, "r²SCAN+rVV10": {"anions'_mean_travel_against_the_cations_A": 1.06, "effective_charge_of_an_anion_over_that_travel_e": -1.99, "images": {"charge_switched_uC_per_cm2": [0.0, 2.2, 13.5, 31.4, 55.3, 85.3, 117.6, 151.7, 181.7, 205.5, 222.4, 232.7, 235.1], "energy_meV_per_formula_unit": [0.0, 9.4, 52.9, 124.5, 198.9, 252.9, 270.3, 250.4, 193.6, 117.6, 49.9, 10.3, 0.3], "largest_force_left_eV_per_A": 0.06}}, "top": {"r²SCAN+rVV10": {"a_A": 2.745, "c_A": 4.954, "c_over_a": 1.805, "mean_u": 0.5001, "least_and_most_buckling_of_a_column_A": [-0.02, 0.01], "volume_per_cation_site_A3": 16.17, "by_element": {"Be": {"coordination": 3.0, "bond_A": 1.566, "bader_charge_e": 1.76}, "Mg": {"coordination": 3.8, "bond_A": 1.892, "bader_charge_e": 1.74}, "O": {"coordination": 2.8, "bond_A": 1.569, "bader_charge_e": -1.76}}}, "gap_eV": {"r²SCAN+rVV10": 6.4, "HSE06": 7.44}}}}, "lowest_free_path_found": {"search": "PET-MAD relaxed 10 paths, towards 1 reversed state. The one that was kept, by its r²SCAN+rVV10 top, began as the route by the layered hexagonal structure, taken by single columns. It has 20 high summits in PET-MAD, of which r²SCAN+rVV10 refined 1.", "barrier_meV_per_formula_unit": {"r²SCAN+rVV10": 46.4, "r²SCAN": 43.2, "PBEsol": 44.8, "LDA": 50.0, "HSE06": 40.9}, "r²SCAN+rVV10": {"barrier_eV_per_cell": 2.23, "barrier_over_the_lowest_uniform_one": 0.17, "columns_at_the_top": {"under a fifth of the way": 14, "on their way": 1, "over four fifths of the way": 9}}, "top": {"r²SCAN+rVV10": {"a_A": 2.744, "c_A": 4.487, "c_over_a": 1.635, "mean_u": 0.4759, "least_and_most_buckling_of_a_column_A": [-0.6, 0.6], "volume_per_cation_site_A3": 14.63, "by_element": {"Be": {"coordination": 3.9, "bond_A": 1.646, "bader_charge_e": 1.76}, "Mg": {"coordination": 4.1, "bond_A": 1.896, "bader_charge_e": 1.73}, "O": {"coordination": 3.8, "bond_A": 1.652, "bader_charge_e": -1.76}}}, "gap_eV": {"r²SCAN+rVV10": 7.3, "HSE06": 8.37}}}, "changes": {"from": "BeO, stress-free", "the barrier to uniform reversal by the layered hexagonal structure, in meV per formula unit": {"r²SCAN+rVV10": -32.6, "r²SCAN": -20.6, "PBEsol": -27.0, "HSE06": -37.5, "methods_agree_on_the_sign": "yes among these, but there is no value in LDA", "note": "The other case's record lists a doubt on this."}, "the barrier on the lowest free path found, in meV per formula unit": {"r²SCAN+rVV10": -15.9, "r²SCAN": -15.7, "PBEsol": -15.4, "LDA": -16.2, "HSE06": -15.7, "methods_agree_on_the_sign": "yes"}, "the polarisation that reverses by the layered hexagonal structure, in μC/cm²": {"r²SCAN+rVV10": -6.8, "r²SCAN": -6.8, "PBEsol": -6.8, "LDA": -7.0, "methods_agree_on_the_sign": "yes"}}, "r²SCAN+rVV10_structure_at_the_top_by_the_layered_hexagonal_structure": {"cell_A": [[8.236, 0.0, 0.0], [0.0, 9.51, 0.0], [0.0, 0.0, 9.909]], "fractional_positions": {"Be": "0.0043 0.0000 0.9737; 0.1699 0.2504 0.9690; 0.0027 0.1671 0.2088; 0.1628 0.4164 0.2300; 0.9865 0.9995 0.4657; 0.1541 0.2513 0.4711; 0.9999 0.1696 0.7312; 0.1583 0.4193 0.7072; 0.0052 0.4997 0.9773; 0.1706 0.7501 0.9742; 0.0059 0.6672 0.2077; 0.1636 0.9163 0.2294; 0.9852 0.4987 0.4623; 0.1525 0.7511 0.4658; 0.0005 0.6685 0.7311; 0.1606 0.9172 0.7105; 0.3337 0.9986 0.9694; 0.4982 0.2453 0.9504; 0.3289 0.1688 0.2280; 0.4962 0.4034 0.2243; 0.5111 0.2499 0.4932; 0.3286 0.1599 0.7135; 0.3327 0.5009 0.9627; 0.4969 0.7515 0.9814; 0.3271 0.6703 0.2372; 0.4958 0.9244 0.2304; 0.5074 0.7530 0.4571; 0.3277 0.6766 0.7010; 0.5040 0.9136 0.7090; 0.6655 0.9985 0.9707; 0.8350 0.2481 0.9694; 0.6645 0.1652 0.2075; 0.8338 0.4054 0.1979; 0.6776 0.9997 0.4687; 0.8324 0.2482 0.4702; 0.6722 0.1572 0.7331; 0.8422 0.4205 0.7411; 0.6681 0.5003 0.9660; 0.8373 0.7523 0.9875; 0.8384 0.9246 0.2068; 0.6785 0.4979 0.4764; 0.8344 0.7497 0.4519; 0.6759 0.6772 0.7261; 0.8386 0.9180 0.7314", "Mg": "0.3310 0.0025 0.4709; 0.5036 0.4187 0.7240; 0.3321 0.4988 0.4719; 0.6656 0.6611 0.2138", "O": "0.0042 0.0045 0.2117; 0.1656 0.2519 0.2181; 0.9948 0.1622 0.4710; 0.1345 0.4090 0.4635; 0.0007 0.0045 0.7279; 0.1669 0.2522 0.7218; 0.0032 0.1671 0.9690; 0.1717 0.4165 0.9751; 0.9968 0.4993 0.2090; 0.1661 0.7501 0.2197; 0.9935 0.6614 0.4639; 0.1355 0.9092 0.4662; 0.0021 0.5028 0.7307; 0.1627 0.7550 0.7203; 0.0030 0.6671 0.9751; 0.1701 0.9161 0.9739; 0.3281 0.0048 0.2446; 0.4951 0.2425 0.2150; 0.3328 0.1990 0.4763; 0.5298 0.4101 0.5036; 0.3305 0.9941 0.6961; 0.5005 0.2222 0.7272; 0.3326 0.1632 0.9653; 0.4979 0.4163 0.9422; 0.3358 0.4982 0.2470; 0.4763 0.7644 0.2223; 0.3309 0.6959 0.4669; 0.5276 0.9103 0.4701; 0.3091 0.5141 0.6916; 0.5027 0.7480 0.7162; 0.3349 0.6642 0.9726; 0.4983 0.9167 0.9692; 0.6656 0.9999 0.2124; 0.8350 0.2421 0.2073; 0.6701 0.1627 0.4736; 0.8313 0.4114 0.4665; 0.6712 0.9938 0.7272; 0.8325 0.2524 0.7324; 0.6667 0.1658 0.9671; 0.8366 0.4157 0.9726; 0.6618 0.4679 0.2029; 0.8563 0.7632 0.2108; 0.6688 0.6606 0.4458; 0.8318 0.9126 0.4632; 0.6949 0.5186 0.7384; 0.8394 0.7562 0.7284; 0.6665 0.6680 0.9928; 0.8351 0.9186 0.9752"}}, "run_times": ["one route's r²SCAN+rVV10 relaxations and elastic bands in our DFT code, with starts and steps from PET-MAD (96 atoms): 773 s on 8 vCPUs (AMD EPYC 9755).", "a search for paths with PET-MAD, and its r²SCAN+rVV10 saddles in our DFT code, 2 runs (96 atoms): 1,919 to 3,834 s each on 16 vCPUs (Intel Xeon 6975P-C).", "r²SCAN+rVV10 single points in our DFT code, with a search for lower electronic states and Bader charges (96 atoms): 372 s on 8 vCPUs (AMD EPYC 9755).", "the phases, bands and saddle relaxed again in r²SCAN, in our DFT code, with steps from PET-MAD (96 atoms): 414 s on 8 vCPUs (AMD EPYC 9755).", "r²SCAN single points in our DFT code, with a search for lower electronic states (96 atoms): 45 s on 8 vCPUs (AMD EPYC 9755).", "the phases, bands and saddle relaxed again in PBEsol, in our DFT code, with steps from PET-MAD (96 atoms): 367 s on 8 vCPUs (AMD EPYC 9755).", "PBEsol single points in our DFT code, with a search for lower electronic states (96 atoms): 31 s on 8 vCPUs (AMD EPYC 9755).", "the phases, bands and saddle relaxed again in LDA, in our DFT code, with steps from PET-MAD (96 atoms): 373 s on 8 vCPUs (AMD EPYC 9755).", "LDA single points in our DFT code, with a search for lower electronic states (96 atoms): 28 s on 8 vCPUs (AMD EPYC 9755).", "HSE06 single points in our DFT code, with a search for lower electronic states (96 atoms): 23 s on one H100.", "r²SCAN+rVV10 single points in our DFT code, with a search for lower electronic states and Berry phases (96 atoms): 115 s on 8 vCPUs (AMD EPYC 9755).", "r²SCAN single points in our DFT code, with a search for lower electronic states and Berry phases (96 atoms): 153 s on 8 vCPUs (AMD EPYC 9755).", "PBEsol single points in our DFT code, with a search for lower electronic states and Berry phases (96 atoms): 86 s on 8 vCPUs (AMD EPYC 9755).", "LDA single points in our DFT code, with a search for lower electronic states and Berry phases (96 atoms): 52 s on 8 vCPUs (AMD EPYC 9755)."]}